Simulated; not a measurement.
{"formula": "Ti6Ir7Ga16", "space_group": "Fm-3m", "property": "plasma frequency and Fermi velocity", "method": {"name": "r²SCAN", "program": "The DFT code and BoltzTraP2 26.3.1", "known_error": "In our tests on 28 metals, its plasma frequencies missed the measured ones by 13% in the median and were mostly too high, most of all in the magnets Fe and FeSn, at 1.7 and 2.6 times the measured."}, "notes": ["BoltzTraP2 interpolated the bands from 2024 irreducible k-points. The sums over the Fermi surface are at 300 K, without spin–orbit coupling. The plasma frequency is Drude's, unscreened. All electrons are taken to have one mean free path λ, which isn't calculated. Correlations that make electrons heavier are left out."], "values": {"plasma_frequency_eV": 2.27, "rms_fermi_velocity_1e5_m_per_s": 2.78, "resistivity_times_mean_free_path_1e-16_ohm_m2": 28.6}, "structure": {"cell": {"a": 12.125}, "sites": [["Ti", "24e", 0.3164, 0, 0], ["Ir", "4a", 0, 0, 0], ["Ir", "24d", 0, 0.25, 0.25], ["Ga", "32f", 0.1224, 0.1224, 0.1224], ["Ga", "32f", 0.3491, 0.3491, 0.3491]], "relaxed_in": "r²SCAN", "starting_structure": "a calculated one from the Materials Project"}, "ground_state": {"method": "r²SCAN", "program": "dft", "energy_above_hull_meV_per_atom": 74, "magnetic_order": "none"}, "notes_on_the_results": {"notes": ["On their own k-mesh, these sums have 0.39 states per eV and atom at the Fermi level."]}, "run_times": {"this_property": ["r²SCAN single point with band energies, 15 runs (29 atoms, 5×5×5 k-mesh): from 14 s (bands at 16 k-points) to 3.2 min (bands at 674 k-points) on 16 vCPUs (AMD EPYC), summing to 23 min.", "BoltzTraP2, band interpolation and Boltzmann transport, 7 runs (29 atoms): from 4 s (9 bands, 120 irreducible k-points) to 97 s (10 bands, 2,024 irreducible k-points) on 4 vCPUs (AMD EPYC), summing to 2.3 min.", "Together these used 6.4 vCPU-hours."]}}